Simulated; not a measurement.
{"formula": "Y5CuS4", "space_group": "C2/m", "property": "orbital make-up of the electronic states", "method": {"name": "r²SCAN, with Löwdin's projections of the states", "program": "our DFT code", "known_error": "In our tests on 61 crystals, our DFT code and VASP agreed within 0.05 eV on a centre and 1 point on a share nine times in ten, but another choice of orbitals often changes a share by 10 to 60% of itself, and typically moves a centre by 0.1 eV, or by 0.3 for an early metal's d and 0.7 for a metal's p."}, "notes": ["Our DFT code projects the states on free atoms' orbitals, made orthogonal by Löwdin's method, and our own script averages over energy, so counts and shares are approximate.", "A shell's centre is the mean energy of the middle 80% of its filled states, over all its element's atoms, and its marks are the means around their 10% and 90% points. Its count includes its share of the bonds, so a formally empty shell has one too.", "Energies are from the Fermi level, and states are counted down to −12 eV, or −17 for Y 4d and S 3p. A shell may have gaps between its marks, so its centre is a mean and needn't be a level. Weight in a distant band can pull a mark far out, and the centre too.", "Densities of states are of both spins, and are converged to about 5%, except beside narrow peaks and in dips. Those at the Fermi level are averaged over about 0.1 eV, so beside a steep edge they take in its tail.", "The rest of the states lies in shells that aren't named, such as most elements' outer s, or in no orbital, as between the atoms. Most metals' empty p shells aren't projected on, so their neighbours' counts and shares take in part of that weight.", "The d shell of Y is wide enough to take in part of the neighbours' states, so its weight in the filled states and at the Fermi level can be too high."], "structure": {"cell": {"a": 13.198, "b": 3.886, "c": 9.735, "beta": 119.97}, "sites": [["Y", "2a", 0, 0, 0], ["Y", "4i", 0.1957, 0, 0.7947], ["Y", "4i", 0.4001, 0, 0.5996], ["Cu", "2c", 0, 0, 0.5], ["S", "4i", 0.1979, 0, 0.2965], ["S", "4i", 0.3971, 0, 0.092]], "relaxed_in": "r²SCAN", "starting_structure": "a calculated one from the Alexandria database"}, "values": {"filled_shells": {"Y 4d": {"electrons_per_atom": 2.2, "centre_eV": null, "lower_mark_eV": null, "upper_mark_eV": -0.3}, "Cu 3d": {"electrons_per_atom": 9.6, "centre_eV": -3.37, "lower_mark_eV": -3.5, "upper_mark_eV": -3.2}, "S 3p": {"electrons_per_atom": 4.7, "centre_eV": -5.21, "lower_mark_eV": -6.3, "upper_mark_eV": -4.3}}, "states_at_the_fermi_level_per_eV_per_atom": 0.43, "mean_states_per_eV_per_atom_in_ranges_from_the_fermi_level": {"−1.5 to 0 eV": 0.4, "−0.3 to 0 eV": 0.5, "0 to 0.3 eV": 0.38, "0 to 1.5 eV": 0.48}, "shares_at_the_fermi_level_percent": {"Y 4d": 76, "S 3p": 7, "Cu 3d": 2, "the rest": 15}, "states_at_the_fermi_level_per_eV_per_atom_of_its_element": {"Y 4d": 0.64, "Cu 3d": 0.085, "S 3p": 0.075}}, "ground_state": {"method": "r²SCAN", "program": "our DFT code", "energy_above_hull_meV_per_atom": 18, "magnetic_order": "none"}, "notes_on_the_results": {"notes": ["Part of Y 4d lies far down, among the s bands, which pull its lower mark down to −9.7 eV, and can pull its centre too, which comes out at −3.21 eV, so neither is given as a value.", "Within 1.5 eV of the Fermi level the density of states, per eV and atom and averaged over about 0.1 eV, is highest (0.67) at +1.40 eV. Unaveraged, it is under 0.002, as in a gap or a very light band, from about −2.78 to −1.48 eV."]}, "run_times": {"this_property": ["Our DFT code, r²SCAN single point with density of states (10 atoms, 10×10×10 k-mesh, 18×18×18 k-mesh for the density of states): 2.2 min on 16 vCPUs (AMD EPYC)."]}}